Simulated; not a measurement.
{"formula": "La2Mg3Ni2In", "space_group": "Cm", "property": "Bader charges", "method": {"name": "r²SCAN, with Bader's analysis of the density", "program": "our DFT code", "known_error": "In our tests on over 100 crystals, our DFT code's and VASP's mean charges of an element differed by 0.01 e in the median, and by about 0.3 e at most, in perchlorates, where our DFT code's match a calculation with all the electrons."}, "notes": ["Sites are numbered by element in the order of the structure's list, and are given only where an element's atoms differ by 0.05 e or more.", "A Bader charge is not an oxidation state: in a salt it's usually smaller, and in an alloy it also counts how the atoms share the space.", "Our own script averages the atoms' charges, and gives any maximum of the density on a bond between two like atoms of a non-metal or metalloid to those atoms.", "Electrons between the atoms, as in an electride, count as an atom's unless the density has a maximum there."], "values": {"mean_charges_e": {"La": 1.09, "Mg": 1.09, "Ni": -2.19, "In": -1.07}, "charges_of_unlike_sites_e": {"Mg1": 1.35, "Mg2": 1.12, "Mg3": 0.8, "Ni1": -1.96, "Ni2": -2.42}, "mean_basin_volumes_Å3": {"La": 25.9, "Mg": 10.9, "Ni": 30.6, "In": 31.5}}, "structure": {"cell": {"a": 9.91, "b": 4.484, "c": 7.981, "beta": 90.03}, "sites": [["La", "2a", 0, 0, 0], ["La", "2a", 0.0997, 0, 0.4988], ["Mg", "2a", 0.3891, 0, 0.6936], ["Mg", "2a", 0.3904, 0, 0.3008], ["Mg", "2a", 0.7092, 0, 0.193], ["Ni", "2a", 0.2604, 0, 0.9948], ["Ni", "2a", 0.836, 0, 0.5002], ["In", "2a", 0.7036, 0, 0.7999]], "relaxed_in": "r²SCAN", "starting_structure": "a calculated one from the Open Quantum Materials Database"}, "ground_state": {"method": "r²SCAN", "program": "our DFT code", "energy_above_hull_meV_per_atom": 10, "magnetic_order": "none"}, "run_times": {"this_property": ["Our DFT code, r²SCAN single point with Bader charges (8 atoms, 480 k-points): 23 s on 16 vCPUs (AMD EPYC)."]}}